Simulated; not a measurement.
{"property": "core-level binding energies and their shifts (XPS)", "surface": "amorphous Al₂O₃ with 7.2 OH per nm²", "species": "SiH2(NMe2)2 (bis(dimethylamino)silane), adsorbed whole. 1 of its N is bonded to 1 Al of the surface.", "structure_from": "r²SCAN+rVV10 in our DFT code relaxed it, after a search with a learned potential. It's the lowest structure found in which the adsorbate stays whole, and its reactions, which may lead lower, weren't searched for. In that functional it lies at -1.37 eV from the clean slab and the free adsorbate.", "series": ["Core levels after adsorption of the dimethylaminosilanes on amorphous Al₂O₃ with 7.2 OH per nm², changing the number of amino groups", "Core levels after adsorption of the disubstituted silanes, SiH2X2, on amorphous Al₂O₃ with 7.2 OH per nm², changing the group X", "Core levels after adsorption of SiH2(NMe2)2 on hydroxylated amorphous oxides, changing the oxide"], "slab": "The slab was cut from a glass that the learned potential PET-MAD-S 1.6 quenched from the melt, and that r²SCAN+rVV10 relaxed to zero stress. Its lower part is held, and carries three split water molecules. That potential placed the water, and annealed the slab, and r²SCAN+rVV10 then chose among several forms. Here its cell has 36 Al, 61 O, 28 H, Si, 4 C and 2 N in all, on 1.11 nm², which makes 0.90 of the added species per nm². This is one patch of 1.1 nm² of one glass, whose sites differ from each other and from other patches'. The clean face is metastable, as a rearranged form of a slab of 111 atoms lies about 1.0 eV lower in r²SCAN+rVV10.", "definition": "A binding energy is the energy that takes one electron out of that atom's core shell, with the other electrons relaxed and the nuclei held, as in the main line of an X-ray photoelectron spectrum (XPS). It counts from the clean face's vacuum level, with the substrate's own lines held where they are on the clean face, as spectra are aligned in practice. A measured spectrum counts from the sample's Fermi level, and so lies several eV lower, so it's the distances between the lines here, the substrate's included, that compare with one. A shift is this line less the other, so that a positive one is a higher binding energy. Its initial-state part is the change in the depth of the shell's Kohn–Sham level without a hole, and its final-state part is the rest, which is negative where the hole is better screened. Satellites, multiplets and vibrations are left out.", "method": "Plane-wave PAW DFT in VASP 6.6.1, in r²SCAN, HSE06 and PBEsol, all on that one structure, with a cutoff of 450 eV, real-space projectors, Gaussian smearing of 0.05 eV, the Γ point, and the Coulomb kernel cut off across the vacuum. The PAW files are Al_GW, O, H, Si_GW, C and N_GW. Each energy is the difference of two self-consistent total energies, with and without the hole (ΔSCF). The hole is spherical and has no spin, and the rest of the core is frozen. The runs have no spin. The electron leaves the slab. Our own classical correction turns the thin slab, with a hole in every cell, into a thick solid with one hole. It treats the hole as a charge in a layered dielectric (after Komsa and Pasquarello, Phys. Rev. Lett. 110, 095505, 2013), whose permittivity is the slab's own answer to a field in r²SCAN. With a hole the bands' fillings are held, with few or no empty bands, so VASP's warnings of too few bands and of their order are expected. The energy is minimised until a step gains under 3 meV, or for at most 16 steps (twice, if those still gain over 30), in PBEsol from the ground state's orbitals, and then in each other functional from the last one's. That aims at the state which grows out of the ground state, though where the hole pulls an empty level down, electrons can drift into it. Charges are Bader's, from critic2, and count the hole's own. They're only a rough guide to a shift, since a hole makes its atom's basin swell, and the border between two atoms of one element moves easily. So a species' gain of Bader electrons overstates what the hole draws from the slab, most of all where its atom is bonded to the surface. A bond here is a distance within about 0.4 Å of the sum of two covalent radii.", "scale": "The calculation gives only differences, so each functional is made to match one measured line of each element, which no shift depends on: Si 2p3/2 at 107.1 eV in SiH4 gas (our estimate from the 107.3 eV that Ozaki et al., 2016 give for Si 2p, which we take for the doublet's centre); N 1s at 405.52 eV in NH3 gas (as given by Jana and Herbert, 2023); C 1s at 290.84 eV in CH4 gas (as given by Wang and Chong, 2025); Al 2p3/2 at 72.7 eV from the Fermi level in aluminium (as given by Preobrajenski et al., 2021), with HSE06 made to match r²SCAN on AlCl3 gas instead; O 1s at 539.9 eV in H2O gas (as given by Ozaki et al., 2016). ", "known_errors": "Our lab check was on OH, water and small molecules on oxides, half of them on TiO₂. r²SCAN missed 14 measured shifts between two lines of one element in one sample by 0.30 eV on average, or 11% of their mean size (HSE06 by 0.31 eV and PBEsol by 0.29 eV), and by 1.1 at most, and had the right sign in 14 of the 14 of 0.2 eV or more. It missed 4 distances between lines of unlike elements by 0.34 eV on average, or 0.16% (HSE06 by 0.26 eV and PBEsol by 0.53 eV), and by 0.5 at most. That met our own marks. It had no case like this one, with such a species on this sort of substrate, so these values' errors may be larger. The scale of Al is set in a metallic crystal, and carries over to other materials less well. On such scales r²SCAN's binding energies of gases were off from measurements by -0.1 to +0.1 eV for Sn, -1.2 to -0.3 eV for Ti, -1.1 to -0.3 eV for Cr, +0.3 to +0.4 eV for Fe and +0.2 to +0.9 eV for Co (at most 0.3%), and no other element was tested. A distance between such a line and another element's has that error too, and shifts between like compounds should be surer. On the molecules by which we chose the PAW files, r²SCAN's shifts differed on average from those of all-electron PySCF, whose whole core relaxes, by 0.18 eV for Si (7%; 6 molecules; 0.11 eV in the final-state part alone), 0.04 eV for N (1%; 8 molecules; 0.02 eV in the final-state part alone), 0.05 eV for C (1%; 10 molecules; 0.03 eV in the final-state part alone), 0.15 eV for Al (6%; 6 molecules; 0.09 eV in the final-state part alone) and 0.03 eV for O (2%; 8 molecules; 0.05 eV in the final-state part alone). In tests on a few insulators and semiconductors, a line moved by 0.03 eV on average and 0.16 at most with the holes twice as far apart, at the same coverage (21 holes, in PBEsol); by 0.03 eV on average and 0.10 at most with a thicker slab (9 holes, in PBEsol); by 0.01 eV on average and 0.08 at most with a finer k-mesh (15 holes, in PBEsol); by 0.03 eV on average and 0.13 at most with a cutoff of 600 eV and exact projectors (9 holes, in r²SCAN). Between our thin slabs of one compound, the distance of the substrate's own lines from each other varies by up to about 0.4 eV (0.7 in SrTiO₃). No shift of a surface species from a free molecule was checked against measurements, and such a one also has the error of the face's vacuum level. The lines are for this coverage, and include the field of the species in the other cells. In three PBEsol tests outside metals, a quarter of the coverage moved a line by 0.14 to 0.37 eV, or 14 to 27% of the species' change to the vacuum level. A line also depends on its structure: bonds 0.02 Å shorter moved one molecule's Hf 4f by 0.22 eV.", "substrate": {"about": "Its own lines are of a hole on one atom near the clean slab's middle, which is only 5 Å under its outermost atoms, moved by their initial-state shifts to the mean of that element's atoms there.", "binding_energy_eV": {"Al 2p3/2": {"r²SCAN": 79.2, "HSE06": 79.16, "PBEsol": 78.93}, "O 1s": {"r²SCAN": 536.03, "HSE06": 535.99, "PBEsol": 536.04}}, "standard_deviation_of_those_atoms'_levels_in_r²SCAN_eV": {"Al": 0.38, "O": 0.44}, "electronic_permittivity_in_the_slab's_middle_in_r²SCAN": 2.8, "change_of_the_vacuum_level_from_the_clean_face's_in_r²SCAN_eV": -0.87}, "lines": [{"line": "Si 2p3/2", "atom": "Si1", "which_is": "Si in SiH2(NMe2)2, bonded to 2 H and 2 N", "atoms_like_it_with_itself": 1, "bond_lengths_ang": {"H": [1.47, 1.47], "N": [1.71, 1.81]}, "height_over_the_clean_face's_outermost_heavy_atom_ang": 0.3, "binding_energy_eV": {"r²SCAN": 106.77, "HSE06": 106.85, "PBEsol": 106.63}, "shifts": [{"from": "free SiH2(NMe2)2's Si bonded to 2 H and 2 N", "eV": {"r²SCAN": 0.43, "HSE06": 0.47, "PBEsol": 0.35}, "initial-state_part_in_r²SCAN_eV": 1.38, "final-state_part_in_r²SCAN_eV": -0.95}], "in_r²SCAN": {"bader_charge_without_and_with_the_hole_e": [2.85, 2.39], "species'_gain_of_bader_electrons_with_the_hole": 0.12, "correction_for_the_hole's_images_already_included_eV": 3.11}}, {"line": "N 1s", "atom": "N2", "which_is": "N in SiH2(NMe2)2, bonded to 2 C and Si, and to Al of the surface", "atoms_like_it_with_itself": 1, "bond_lengths_ang": {"C": [1.49, 1.49], "Si": [1.81], "surface Al": [2.08]}, "height_over_the_clean_face's_outermost_heavy_atom_ang": 0.1, "binding_energy_eV": {"r²SCAN": 404.81, "HSE06": 404.89, "PBEsol": 404.87}, "shifts": [{"from": "free SiH2(NMe2)2's N bonded to 2 C and Si", "eV": {"r²SCAN": 0.82, "HSE06": 0.86, "PBEsol": 0.72}, "initial-state_part_in_r²SCAN_eV": 1.85, "final-state_part_in_r²SCAN_eV": -1.03}], "in_r²SCAN": {"bader_charge_without_and_with_the_hole_e": [-1.56, -1.36], "species'_gain_of_bader_electrons_with_the_hole": 0.12, "correction_for_the_hole's_images_already_included_eV": 3.09}}, {"line": "C 1s", "atom": "C3", "which_is": "C in SiH2(NMe2)2, bonded to 3 H and N", "atoms_like_it_with_itself": 4, "bond_lengths_ang": {"H": [1.09, 1.09, 1.1], "N": [1.49]}, "height_over_the_clean_face's_outermost_heavy_atom_ang": 0.6, "binding_energy_eV": {"r²SCAN": 291.11, "HSE06": 291.16, "PBEsol": 291.0}, "shifts": [{"from": "free SiH2(NMe2)2's C bonded to 3 H and N", "eV": {"r²SCAN": -0.15, "HSE06": -0.11, "PBEsol": -0.23}, "initial-state_part_in_r²SCAN_eV": 0.85, "final-state_part_in_r²SCAN_eV": -1.0}], "in_r²SCAN": {"bader_charge_without_and_with_the_hole_e": [0.2, -0.8], "species'_gain_of_bader_electrons_with_the_hole": 0.1, "range_of_the_like_atoms'_initial-state_shifts_from_this_one_eV": [-0.02, 0.21], "correction_for_the_hole's_images_already_included_eV": 3.1}}, {"line": "N 1s", "atom": "N4", "which_is": "N in SiH2(NMe2)2, bonded to 2 C and Si", "atoms_like_it_with_itself": 1, "bond_lengths_ang": {"C": [1.45, 1.45], "Si": [1.71]}, "height_over_the_clean_face's_outermost_heavy_atom_ang": 2.0, "binding_energy_eV": {"r²SCAN": 404.35, "HSE06": 404.4, "PBEsol": 404.44}, "shifts": [{"from": "free SiH2(NMe2)2's N bonded to 2 C and Si", "eV": {"r²SCAN": 0.36, "HSE06": 0.37, "PBEsol": 0.29}, "initial-state_part_in_r²SCAN_eV": 1.1, "final-state_part_in_r²SCAN_eV": -0.74}], "in_r²SCAN": {"bader_charge_without_and_with_the_hole_e": [-1.56, -1.35], "species'_gain_of_bader_electrons_with_the_hole": 0.09, "correction_for_the_hole's_images_already_included_eV": 3.28}}, {"line": "Al 2p3/2", "atom": "Al5", "which_is": "surface Al bonded to 5 O, and to N of the species", "atoms_like_it_with_itself": 1, "bond_lengths_ang": {"O": [1.83, 1.87, 1.9, 1.96, 2.22], "species N": [2.08]}, "height_over_the_clean_face's_outermost_heavy_atom_ang": -1.8, "binding_energy_eV": {"r²SCAN": 79.78, "HSE06": 79.76, "PBEsol": 79.47}, "shifts": [{"from": "the substrate's own line", "eV": {"r²SCAN": 0.58, "HSE06": 0.6, "PBEsol": 0.53}, "initial-state_part_in_r²SCAN_eV": 0.6, "final-state_part_in_r²SCAN_eV": -0.02}], "in_r²SCAN": {"bader_charge_without_and_with_the_hole_e": [2.51, 2.9], "correction_for_the_hole's_images_already_included_eV": 2.86}}], "agreement_of_the_functionals": {"shifts_whose_sign_they_agree_on": 5, "shifts_whose_sign_they_disagree_on": 0, "their_mean_span": "0.11 eV, or 23% of the shifts' mean size"}, "clean_face's_top_atoms'_binding_energies_in_r²SCAN_eV": ["Al bonded to 5 O, 1.4 Å deep: 79.40", "Al bonded to 5 O, 3.2 Å deep: 79.84", "Al bonded to 6 O, 2.8 Å deep: 79.67", "Al bonded to 4 O, 3.0 Å deep: 79.31"], "structure": {"about": "In Å, with z along the outward normal. The atoms with lines are numbered, and the rest of the species and the slab's nearest atoms follow.", "cell_ang": [[10.363, 0.0, 0.0], [-0.074, 10.699, 0.0], [0.0, 0.0, 25.0]], "atoms": ["Si1 0.00 0.00 0.00", "N2 1.45 1.07 -0.20", "C3 1.05 2.43 0.27", "N4 -0.46 -0.19 1.63", "Al5 2.15 1.12 -2.16", "H 0.39 -1.34 -0.47", "H -1.12 0.68 -0.67", "C 2.54 0.58 0.68", "H 2.81 -0.45 0.44", "H 3.43 1.20 0.53", "H 2.24 0.64 1.73", "H 1.88 3.12 0.19", "H 0.23 2.82 -0.33", "H 0.73 2.38 1.32", "C 0.12 -1.19 2.51", "C -1.40 0.68 2.30", "H -0.66 -1.81 2.97", "H 0.79 -1.85 1.95", "H 0.71 -0.73 3.32", "H -1.85 1.37 1.59", "H -0.93 1.27 3.09", "H -2.21 0.10 2.76", "H 1.42 -2.68 -0.88", "O 3.21 -0.38 -2.21", "O 3.52 2.29 -1.68", "O 0.59 0.17 -2.71", "O 1.05 2.63 -2.76", "H 3.29 3.17 -1.30", "O 3.18 1.44 -4.10", "O 3.12 4.92 -0.82", "O 4.70 -2.05 -0.32", "O 2.24 -2.99 -1.28", "O -1.93 2.04 -2.78", "Al -0.28 1.62 -3.32", "H -2.51 3.28 -0.38", "H 3.67 5.25 -0.11", "Al 4.13 -0.15 -3.81", "Al 3.78 -2.02 -1.78", "H 5.46 -1.47 -0.23", "O -2.36 4.05 -0.94", "Al 4.53 2.49 -3.21", "O -0.32 -2.60 -3.13", "O -2.79 -0.78 -2.83", "Al 0.62 -1.17 -3.87", "Al 1.65 3.95 -3.74", "Al -3.17 0.83 -3.33"]}, "run_times": ["the ground state of a slab in VASP, in PBEsol and then r²SCAN and then HSE06, with its answer to a field (132 atoms): 1,258 s on 16 vCPUs (AMD EPYC).", "a core hole of a slab in VASP, in PBEsol and then r²SCAN and then HSE06, 5 runs (132 atoms): 458 to 530 s each on 16 vCPUs (AMD EPYC, Intel Xeon)."]}